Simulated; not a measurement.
{"formula": "MnCr(PO4)2", "space_group": "P2_1/m", "property": "lattice thermal conductivity", "of": {"temperature_K": 600}, "method": {"name": "the phonons' Boltzmann equation with three-phonon, four-phonon and isotope scattering but none by spins, and wave-like tunnelling between branches, on forces from r²SCAN+U", "program": "The DFT code, phono3py 4.13 and FourPhonon 1.3, with our own scripts for the force constants", "known_error": "In our test of r²SCAN near 300 K on 44 crystals that are bonded in three dimensions, it lay typically 13% above single crystals' measured values and 50% above polycrystals', and one in ten was off by a factor of 2. None of those was a metal or a magnet, or held hydrogen."}, "notes": ["The crystal is taken as perfectly ordered, and any mixing of its elements on one kind of site, as in a solid solution, would usually lower the conductivity, and greatly if their masses differ widely.", "The conductivity is a mean over directions, for the perfect lattice as it is at 0 K, whether or not that survives to this temperature.", "The force constants were fitted to the forces in 70 randomly displaced supercells, with Born charges found by perturbation theory with PBEsol+U, on the crystal as relaxed in that, with a U of 2.8 eV on Cr and 3.9 eV on Mn.", "The forces are those of the antiferromagnetic state that was calculated, at 0 K. Heat that the spins carry is left out, and so is their scattering of phonons. That scattering would lower the lattice's part, above all where the spins are disordered. In our test at 300 K, MnF₂, MnO and MnTe, and NiO and Fe₂O₃ with a U, came out at 0.7 to 1.4 times their measured conductivities, but Cr₂O₃ at 3.4 times.", "The strongest bonds set the cubic forces' share, which says little of a loosely held atom.", "The carriers' medians are weighted by the heat that each mode carries, and that of the free path needn't be the product of the other two. These medians follow whichever modes still carry the heat, so more scattering can raise them.", "Branches are counted from the lowest at each wavevector.", "The phonons' mesh has 315 wavevectors, and a listed mode's share of the heat is that of all its equivalent wavevectors together. The modes nearest Γ also stand for the longer waves that the mesh misses, so their shares, and those of the lowest frequencies, depend on the mesh.", "Tunnelling between branches is in the conductivity, and is left out of the shares of the heat and of the medians.", "An element's sites are numbered in the order in which the structure lists them.", "The heat capacity and the diffusivity too are the vibrations' alone.", "Wavevectors q are in the reciprocal axes of the conventional cell.", "The remaining notes are on the crystal's structure and ground state.", "In our tests on oxides, the gap in r²SCAN with a U missed measured ones by 0.5 eV on average, and was about as often too wide as too narrow.", "r²SCAN+U can choose the wrong magnetic order, or give one to a crystal that really has none."], "structure": {"cell": {"a": 4.744, "b": 5.758, "c": 9.669, "beta": 91.8}, "sites": [["Mn", "2e", 0.0762, 0.25, 0.224], ["Cr", "2e", 0.4425, 0.25, 0.7262], ["P", "2e", 0.619, 0.25, 0.4101], ["P", "2e", 0.8914, 0.25, 0.9094], ["O", "2e", 0.2029, 0.25, 0.8854], ["O", "2e", 0.2977, 0.25, 0.3839], ["O", "2e", 0.6751, 0.25, 0.5648], ["O", "2e", 0.8378, 0.25, 0.0638], ["O", "4f", 0.2406, 0.5397, 0.6626], ["O", "4f", 0.2703, 0.5454, 0.1651]], "relaxed_in": "r²SCAN+U (U = 1.7 eV on Mn and 1 eV on Cr)", "starting_structure": "a calculated one from the Materials Project"}, "values": {"conductivity_W_per_m_K": 5.0, "conductivity_by_axis_W_per_m_K": {"a": 4.9, "b": 5.0, "c": 5.0}, "principal_conductivities_W_per_m_K": [4.3, 5.0, 5.6], "isotopically_pure_conductivity_W_per_m_K": 5.0, "conductivity_in_100_nm_grains_W_per_m_K": 3.7, "conductivity_by_axis_within_one_100_nm_grain_W_per_m_K": {"a": 3.6, "b": 3.9, "c": 3.5}, "frequency_below_which_heat_is_carried_in_100_nm_grains_cm-1": {"50%": 91, "90%": 236}, "percent_of_heat_by_the_lowest_three_branches_in_100_nm_grains": 65, "lattice_thermal_diffusivity_mm2_per_s": 1.5, "isochoric_heat_capacity_MJ_per_m3_K": 3.24, "heat_carriers": {"median_free_path_nm": 25, "median_speed_km_per_s": 3.8, "median_lifetime_ps": 6.2, "percent_of_heat_capacity_that_carries_half_the_heat": 0.6}, "frequency_below_which_heat_is_carried_cm-1": {"50%": 70, "90%": 185}, "percent_of_heat_by_frequency_cm-1": {"0 to 50": 30, "50 to 100": 38, "100 to 150": 18, "150 to 200": 5, "200 to 250": 2, "250 to 300": 1, "300 to 350": 1, "over 350": 4}, "percent_of_heat_by_branch": {"1": 20, "2": 34, "3": 21, "4": 7, "5": 4, "6": 1, "7 to 72": 13}, "modes_that_carry_the_most_heat": [{"branch": 2, "at": "q = (0, 1/7, 0)", "equivalent_wavevectors": 2, "frequency_cm-1": 35, "speed_km_per_s": 4.2, "lifetime_ps": 41, "percent_of_heat": 3.3}, {"branch": 3, "at": "q = (0, 0, 1/5)", "equivalent_wavevectors": 2, "frequency_cm-1": 45, "speed_km_per_s": 5.8, "lifetime_ps": 27, "percent_of_heat": 3.2}, {"branch": 2, "at": "q = (0, 1/7, 1/5)", "equivalent_wavevectors": 4, "frequency_cm-1": 50, "speed_km_per_s": 4.5, "lifetime_ps": 20, "percent_of_heat": 3.0}, {"branch": 3, "at": "q = (1/9, 0, 0)", "equivalent_wavevectors": 2, "frequency_cm-1": 49, "speed_km_per_s": 6.0, "lifetime_ps": 19, "percent_of_heat": 3.0}, {"branch": 2, "at": "q = (1/9, 1/7, 0)", "equivalent_wavevectors": 4, "frequency_cm-1": 48, "speed_km_per_s": 4.2, "lifetime_ps": 22, "percent_of_heat": 2.9}, {"branch": 2, "at": "q = (1/9, 0, 0)", "equivalent_wavevectors": 2, "frequency_cm-1": 32, "speed_km_per_s": 4.1, "lifetime_ps": 37, "percent_of_heat": 2.6}, {"branch": 2, "at": "q = (0, 0, 1/5)", "equivalent_wavevectors": 2, "frequency_cm-1": 28, "speed_km_per_s": 4.2, "lifetime_ps": 38, "percent_of_heat": 2.4}, {"branch": 1, "at": "q = (0, 0, 1/5)", "equivalent_wavevectors": 2, "frequency_cm-1": 27, "speed_km_per_s": 3.7, "lifetime_ps": 40, "percent_of_heat": 2.0}], "heat_capacity_weighted_anharmonic_linewidth_percent_of_frequency": 2.9, "cubic_forces_at_classical_thermal_displacements_percent_of_harmonic": 18, "four_phonon_percent_of_heat_carrying_phonons_scattering": 11, "tunnelling_percent_of_conductivity": 11}, "ground_state": {"method": "r²SCAN+U", "program": "dft", "energy_above_hull_meV_per_atom": 26, "magnetic_order": "antiferromagnetic"}, "notes_on_the_results": {"notes": ["The direction of the lowest principal value lies 43° from a.", "The conductivity would be 12% higher without four-phonon scattering, and unchanged in the relaxation-time approximation.", "Our own correction for the longest sound waves, which phono3py's mesh samples poorly, gives 14% of the conductivity.", "The grains' walls are taken to scatter every phonon. The conductivity in grains includes 0.57 W/(m K) of tunnelling, which was calculated again with the walls' scattering added to the modes' widths. The values by axis within one grain include tunnelling.", "Tunnelling isn't calculated again for the mean values without four-phonon scattering and with one isotope of each element, but is held at 0.57 W/(m K).", "By the fitted force constants, the lowest optical mode at Γ is 86 cm⁻¹, moving the atoms mostly along a, with 46% of its kinetic energy on O (18% on O6 and 14% on O5), 20% on P (12% on P2), 17% on Cr and 17% on Mn; and the lowest mode of the waves that double the cell, at q = (0, 0, 1/2), is 57 cm⁻¹, moving the atoms mostly along a, with 44% of its kinetic energy on O (14% on O6 and 11% on O5), 21% on P (13% on P2), 18% on Mn and 17% on Cr. A mode can be low because its atoms are heavy, so these shares needn't show which atom is held most loosely.", "A separate calculation of its harmonic spectrum, by frozen waves, found no imaginary mode at its own wavevectors."]}, "run_times": {"this_property": ["Drawing of randomly displaced supercells: 3 s on 4 vCPUs (AMD EPYC).", "r²SCAN+U single point, 74 runs (spin-polarised): from 19 s (72 atoms, 8 k-points) to 4.1 min (120 atoms, 2×2×2 k-mesh) on 16 vCPUs, summing to 1.8 h.", "PBEsol+U single point, 4 runs (24 atoms, spin-polarised): from 20 s (24 k-points, light settings) to 36 s (36 k-points) on 4 vCPUs (Intel Xeon), summing to 1.9 min.", "PBEsol+U single point (24 atoms, 144 k-points, spin-polarised): 26 s on 16 vCPUs (Intel Xeon).", "PBEsol+U search for the lowest filling of the orbitals, 2 runs (24 atoms, 12 k-points, spin-polarised, light settings): 24 to 45 s each on 4 vCPUs (Intel Xeon).", "PBEsol+U relaxation (24 atoms, 36 k-points, spin-polarised, 6 steps): 35 s on 16 vCPUs (Intel Xeon).", "PBEsol+U single point with band energies, 2 runs (24 atoms, 144 k-points, spin-polarised): 45 s (bands at 10 k-points) and 50 s (bands at 93 k-points) on 16 vCPUs (Intel Xeon).", "PBEsol+U DFPT permittivity and Born charges with their ground state (24 atoms, 80 k-points, further k-points of its own for the field's response, spin-polarised): 3.9 min on 16 vCPUs (Intel Xeon).", "phono3py and FourPhonon, phonon Boltzmann transport with three-phonon scattering and randomly sampled four-phonon processes, after a fit of force constants to given forces (24 atoms, 315 three-phonon q-points): 9.3 min on 16 vCPUs (AMD EPYC).", "Together these used 32 vCPU-hours."]}}